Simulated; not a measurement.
{"formula": "Ta3RuRh2", "space_group": "Imma", "property": "Mössbauer parameters", "of": {"nucleus": "99Ru"}, "method": {"name": "r²SCAN", "program": "dft", "known_error": "In our tests its isomer shifts missed 11 measured ones by 0.06 mm/s on average, of a range of 1.9."}, "notes": ["The parameters are for atoms at rest. Velocities are for the γ ray of 89.4 keV. The coupling is eQVzz, for the excited level's tabulated quadrupole moment Q of +231 mb (Stone, IAEA, INDC(NDS)-0833, 2021).", "The isomer shift is against Ru metal, from the density at the nucleus by a straight line that is fitted to the measured shifts of 11 sites. Four of those are complex ions, which we calculated in salts of our own choice. We haven't compared this nucleus's calculated couplings with measured ones.", "Spin–orbit coupling is left out, which can move the gradients at and beside Ta. In our tests it moved some heavy elements' by next to nothing, and Bi's in Bi₂Se₃ by over half.", "Where the asymmetry is near 1, the signs and Vzz's axis say little."], "structure": {"cell": {"a": 4.128, "b": 7.391, "c": 12.34}, "sites": [["Ta", "4a", 0, 0, 0], ["Ta", "8h", 0, 0.0086, 0.3322], ["Ru", "4e", 0, 0.25, 0.1615], ["Rh", "4e", 0, 0.25, 0.5076], ["Rh", "4e", 0, 0.25, 0.8309]], "relaxed_in": "r²SCAN", "starting_structure": "a calculated one from the Alexandria database"}, "values": {"sites": {"Ru": {"isomer_shift_mm_per_s": 0.07, "quadrupole_coupling_mm_per_s": 0.03, "Vzz_1e21_V_per_m2": 0.33, "asymmetry": 0.97, "Vzz_axis": "along b"}}}, "ground_state": {"method": "r²SCAN", "program": "dft", "energy_above_hull_meV_per_atom": 65, "magnetic_order": "none"}, "notes_on_the_results": {"notes": ["By Löwdin's projections, Ru's d orbitals hold 7.33 electrons, and dxy + dx²−y² − (dxz + dyz)/2 − dz² is +0.01, with z along the axis of Vzz. These counts move charge from anions to cations, so they compare only between sites with like neighbours, and to about 0.03 electron. A positive imbalance makes Vzz more positive, but uneven p orbitals, which aren't counted, often outweigh it."]}, "run_times": {"this_property": ["r²SCAN single point with electric field gradients, 2 runs (12 atoms): 11 s (480 k-points) and 15 s (1,080 k-points) on 16 vCPUs (AMD EPYC).", "r²SCAN single point (12 atoms, 480 k-points): 15 s on 16 vCPUs (AMD EPYC).", "Together these used 11 vCPU-minutes."]}}